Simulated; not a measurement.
{"formula": "AgBiZrS4", "space_group": "Imma", "property": "relaxed structure and formation energy", "method": {"name": "r²SCAN", "program": "dft", "known_error": "On compounds other than oxides and halides in our tests, it missed measured formation enthalpies by 0.06 eV per atom and volumes by 1.6% on average. Its competing phases and elements may have used any of our builds. Put on one zero, their energies agreed within 0.13 meV per atom in nine of ten, but about one magnetic run in fifty ended in another state."}, "notes": ["A learned potential took the relaxation's first steps, and DFT finished it. No distortion of lower symmetry was looked for, except any that an order of spins or orbitals brings, so the crystal may be unstable against one.", "The values with spin–orbit coupling rest on a further run, with no atom moved. All the others leave it out. In our tests on four compounds of Pb, formation energies lay 0.12 eV per atom below measured enthalpies on average without the coupling, and 0.03 below with it.", "The hull is built from a list of measured and predicted phases of these elements, in the same method. Most of those were relaxed by a learned potential and then loosely by DFT, which in a few left the potential's cell as it was.", "In our tests the cohesive energies of 22 transition metals missed by 0.4 eV per atom on average, and a compound carries its elements' errors in proportion.", "Without spin–orbit coupling, which lowers free atoms of Tl, Pb, Bi and Po, the cohesive energy is too high.", "A label such as S1 counts that element's sites, in the structure's order.", "Our list of phases has no other structure of this formula, so none was compared.", "r²SCAN puts Cu's and Ag's filled d levels too high, so such a compound's gap is typically 0.6 to 1.1 eV too narrow, and can close."], "values": {"formation_energy_eV_per_atom": -0.969, "energy_above_hull_meV_per_atom": 0, "cohesive_energy_eV_per_atom": 4.21, "band_gap_eV": 0.92, "gap_is_direct": false, "least_direct_gap_eV": 1.04, "density_g_per_cm3": 5.23, "volume_Å3_per_atom": 24.31, "magnetic_order": "none", "formation_energy_with_spin_orbit_eV_per_atom": -0.917, "band_gap_with_spin_orbit_eV": 0.88, "least_direct_gap_with_spin_orbit_eV": 1.0, "dimensions_of_bonding": 3, "is_polar": false, "nearest_neighbours_Å": {"Ag–S": 2.56, "Zr–S": 2.56, "Bi–S": 2.78}, "neighbours": {"Ag": "4 S (2 at 2.56 and 2 at 2.57 Å) [AgS₄ tetrahedron, angles 94 to 116°]", "Bi": "6 S (4 at 2.78 and 2 at 2.80 Å) [BiS₆ octahedron, angles 82 to 98°]", "Zr": "6 S (2 at 2.56 and 4 at 2.61 Å) [ZrS₆ octahedron, angles 86 to 94°]", "S1": "1 Ag at 2.57 Å, 2 Zr at 2.61 Å and 1 Bi at 2.80 Å", "S2": "1 Zr at 2.56 Å, 1 Ag at 2.56 Å and 2 Bi at 2.78 Å"}, "shortest_distances_of_other_pairs_Å": {"Zr–Zr": 3.82, "Bi–Zr": 3.94, "Bi–Bi": 3.96}, "lowest_mixture_of_other_formulas": [{"formula": "AgBiS2", "space_group": "P3_121", "share_of_atoms": 0.571, "formation_energy_eV_per_atom": -0.32, "structure_is_from": "our own calculations"}, {"formula": "ZrS2", "space_group": "P-3m1", "share_of_atoms": 0.429, "formation_energy_eV_per_atom": -1.793, "structure_is_from": "the Materials Project"}], "energy_above_that_mixture_meV_per_atom": -18}, "structure": {"cell": {"a": 7.638, "b": 7.91, "c": 11.264}, "sites": [["Ag", "4e", 0, 0.25, 0.6313], ["Bi", "4a", 0, 0, 0], ["Zr", "4c", 0.25, 0.25, 0.25], ["S", "8h", 0, 0.0256, 0.2476], ["S", "8i", 0.2458, 0.25, 0.477]], "relaxed_in": "r²SCAN", "before_relaxation": {"source": "a calculated one from the Alexandria database", "space_group": "Imma", "cell": {"a": 7.671, "b": 7.974, "c": 11.312}, "sites": [["Ag", "4e", 0, 0.25, 0.6314], ["Bi", "4a", 0, 0, 0], ["Zr", "4c", 0.25, 0.25, 0.25], ["S", "8h", 0, 0.026, 0.248], ["S", "8i", 0.2463, 0.25, 0.4772]]}}, "notes_on_the_results": {"notes": ["Through its 4 S, Ag shares corners with 6 Bi and 6 Zr. Through its 6 S, Bi shares edges with 2 Bi and 4 Zr, and corners with 6 Ag. Through its 6 S, Zr shares edges with 4 Bi and 2 Zr, and corners with 6 Ag.", "The formation energy is relative to fcc Ag, rhombohedral Bi, ω-Zr (lower in r²SCAN than its usual form) and orthorhombic S₈.", "The relaxed crystal is itself among the listed phases, one from Alexandria.", "No moments survive from a start with parallel spins.", "The band gap is indirect, from the zone-boundary point k = (0, 0, 1) to Γ. The least direct gap lies at the zone-boundary point k = (0, 0, 1). Here k is in the reciprocal axes of the conventional cell."]}, "run_times": {"relaxation_and_ground_state": ["The learned potential PET-MAD, first guess at the structure, which DFT may not use (14 atoms): 9 s on 4 vCPUs (AMD EPYC).", "r²SCAN single point, 3 runs (14 atoms): from 7 s (3×3×3 k-mesh) to 15 s (3×3×3 k-mesh, spin-polarised) on 4 vCPUs (AMD EPYC), summing to 36 s.", "r²SCAN relaxation (14 atoms, 3×3×3 k-mesh, 5 steps): 16 s on 4 vCPUs (AMD EPYC).", "r²SCAN single point with band energies (14 atoms, 3×3×3 k-mesh, bands at 55 k-points): 8 s on 16 vCPUs (AMD EPYC).", "r²SCAN single point with band energies (14 atoms, 3×3×3 k-mesh, bands at 14 k-points): 11 s on 4 vCPUs (AMD EPYC).", "r²SCAN+SOC single point with band energies (14 atoms, 3×3×3 k-mesh, bands at 9 k-points): 14 s on 16 vCPUs (AMD EPYC).", "Together these used 11 vCPU-minutes."]}}